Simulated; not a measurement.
{"formula": "Ni8In2Se", "space_group": "P4/mmm", "property": "relaxed structure and formation energy", "method": {"name": "r²SCAN", "program": "dft", "known_error": "On alloys and other crystals with few anions or none in our tests, it missed measured formation enthalpies by 0.05 eV per atom and volumes by 1.5% on average. Its competing phases and elements may have used any of our builds. Put on one zero, their energies agreed within 0.13 meV per atom in nine of ten, but about one magnetic run in fifty ended in another state."}, "notes": ["A learned potential took the relaxation's first steps, and DFT finished it. No distortion of lower symmetry was looked for, except any that an order of spins or orbitals brings, so the crystal may be unstable against one.", "The hull is built from a list of measured and predicted phases of these elements, in the same method. Most of those were relaxed by a learned potential and then loosely by DFT, which in a few left the potential's cell as it was.", "In our tests the cohesive energies of 22 transition metals missed by 0.4 eV per atom on average, and a compound carries its elements' errors in proportion.", "The states at the Fermi level are averaged over about 0.1 eV.", "A label such as Ni1 counts that element's sites, in the structure's order.", "Our list of phases has no other structure of this formula, so none was compared."], "values": {"formation_energy_eV_per_atom": -0.07, "energy_above_hull_meV_per_atom": 94, "cohesive_energy_eV_per_atom": 4.12, "band_gap_eV": 0.0, "states_at_fermi_level_per_eV_per_atom": 0.43, "unenhanced_sommerfeld_coefficient_mJ_per_K2_per_mol_of_atoms": 1.01, "density_g_per_cm3": 9.17, "volume_Å3_per_atom": 12.81, "magnetic_order": "none", "dimensions_of_bonding": 3, "is_polar": false, "nearest_neighbours_Å": {"Ni–Se": 2.34, "Ni–Ni": 2.6, "Ni–In": 2.61}, "neighbours": {"Ni1": "8 Ni (4 at 2.60 and 4 at 2.62 Å) and 4 In at 2.61 Å [cuboctahedron]", "Ni2": "8 Ni (4 at 2.60 and 4 at 2.64 Å) and 4 In at 2.62 Å [cuboctahedron]", "Ni3": "2 Se at 2.34 Å (105° apart), 2 In at 2.62 Å and 7 Ni (4 at 2.62, 2 at 2.64 and 1 at 2.85 Å)", "In": "12 Ni (4 at 2.61 and 8 at 2.62 Å) [cuboctahedron]", "Se": "8 Ni at 2.34 Å [SeNi₈ cube]"}, "shortest_distances_of_other_pairs_Å": {"In–In": 3.67}, "lowest_mixture_of_other_formulas": [{"formula": "Ni", "share_of_atoms": 0.636}, {"formula": "NiIn", "space_group": "P6/mmm", "share_of_atoms": 0.182, "formation_energy_eV_per_atom": -0.222, "structure_is_from": "the Materials Project"}, {"formula": "InSe", "space_group": "P6_3/mmc", "share_of_atoms": 0.182, "formation_energy_eV_per_atom": -0.682, "structure_is_from": "the Materials Project"}], "energy_above_that_mixture_meV_per_atom": 94}, "structure": {"cell": {"a": 3.712, "c": 10.222}, "sites": [["Ni", "2e", 0, 0.5, 0.5], ["Ni", "2g", 0, 0, 0.3224], ["Ni", "4i", 0, 0.5, 0.1393], ["In", "2h", 0.5, 0.5, 0.3207], ["Se", "1a", 0, 0, 0]], "relaxed_in": "r²SCAN", "before_relaxation": {"source": "a guess, made by putting other elements into another crystal's structure, and relaxing or resizing it with learned potentials", "space_group": "P4/mmm", "cell": {"a": 3.716, "c": 10.225}, "sites": [["Ni", "2e", 0, 0.5, 0.5], ["Ni", "2g", 0, 0, 0.3244], ["Ni", "4i", 0, 0.5, 0.1389], ["In", "2h", 0.5, 0.5, 0.3197], ["Se", "1a", 0, 0, 0]]}}, "notes_on_the_results": {"notes": ["The formation energy is relative to ferromagnetic fcc Ni, tetragonal In and trigonal Se.", "The relaxed crystal is itself among the listed phases, one built by analogy with a form of Pd₈In₂Se.", "No lower state came from starting with parallel or opposed spins."]}, "run_times": {"relaxation_and_ground_state": ["The learned potential PET-OMat, first guess at the structure, which DFT may not use (11 atoms): 10 s on 4 vCPUs (AMD EPYC).", "r²SCAN single point, 7 runs (11 atoms): from 11 s (256 k-points, light settings) to 25 s (256 k-points, spin-polarised, light settings) on 4 vCPUs (Intel Xeon), summing to 2.1 min.", "r²SCAN single point, 3 runs (22 atoms, 128 k-points, spin-polarised, light settings): 20 to 43 s each on 16 vCPUs (Intel Xeon), summing to 1.7 min.", "r²SCAN relaxation (11 atoms, 256 k-points, 5 steps): 60 s on 4 vCPUs (Intel Xeon).", "r²SCAN single point with band energies (11 atoms, 324 k-points, bands at 164 k-points): 17 s on 16 vCPUs (Intel Xeon).", "Together these used 45 vCPU-minutes."]}}